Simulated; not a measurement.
{"step": "SiH3CH3* → SiH2CH3* + H*", "face": "C54-TiSi₂(131)", "about": "Part of a network of reactions for the thermal atomic layer deposition of TiSi2 on itself. The slab was cut from the crystal at rev-vdW-DF2's lattice (a = 4.805, b = 8.267, c = 8.541 Å), and is 7.5 Å thick, with its lowest 50% of atoms held and Si and Ti outermost. In rev-vdW-DF2 its surface energy is 10% above that of the lowest face that was tried, (111), at chemical potentials midway between those of the film's equilibria with its two neighbouring solids. In rev-vdW-DF2's tests of this slab with Cl, CO and an adatom, a finer k-mesh than the energies' moved an energy of adsorption by up to 0.01 eV (0.8%), a wider cell (where the site was the same) by 0.008 eV (0.5%), and more held layers by 0.01 eV (0.7%), where the percentages are of those energies' mean size. By rev-vdW-DF2's static energies this ending would take up more Si even at the film's Si-poor limit, so a lone fragment here binds to a face that would probably be partly covered. The film is taken to be this form of the crystal, though it may grow in another, or be amorphous.", "method": "Plane-wave PAW DFT in our DFT code. rev-vdW-DF2 made the structures and vibrations, from starts that learned potentials proposed, and r²SCAN+rVV10, optB88-vdW and RPBE are single points on those structures. optB88-vdW is close kin to rev-vdW-DF2, so their agreement shows little, and RPBE has no dispersion, so it binds large fragments too weakly. A star marks what is adsorbed. Each fragment is alone in its cell on a clean face, where a film that grows is crowded and rough. Energies are electronic, with no zero-point energy unless they say so. The slab is Ti24Si48, with its lowest 36 atoms held, in a cell of 1.11 nm² by 25 Å, with a dipole correction. Its k-mesh is 2×2 shifted for structures and 3×3 shifted for energies, which are extrapolated from a Gaussian smearing of 0.2 eV. Each energy had a search for lower electronic states. rev-vdW-DF2's also tested for a magnet, and the other methods have spin only where it found one. Wavenumbers are with the slab held still, so by the reduced mass the stretch of a bond to one of its atoms is too low, by up to about half where that atom is much the lighter. Reactants and products are each at their lowest found, and apart, from runs that aren't among those timed here. For a metal complex that any cycle doses, a whole silane, H2, O2, O3 and N2O, that is only among the forms in which it lands from the gas. Free molecules and solids were relaxed in rev-vdW-DF2 too, in cells and meshes of their own, and each method has one cutoff for them and the slab. Atoms count as bonded within 1.22 times the sum of their covalent radii plus 0.1 Å, and hollows of different stacking aren't told apart.", "search": "The learned potential PET-MAD began 18 scans and 40 guesses with the bonds half made, and refined the lowest, which it also tried at 24 other places. Another learned potential climbed from 32 copies of the lowest tops. DFT tried 5 of the lowest paths, and a lower one may exist. Moves between sites and conformers are taken to be faster than the step. One calculator jumped between all these structures, which is the likely cause of any warning on its trajectory's energy.", "known_errors": ["Against 15 barriers of small molecules on Ru, Rh, Ir and NiAl, derived from measurements (three are those of functionals that match molecular beams, one of them RPBE), the mean absolute error was 0.41 eV (46% of the mean size) in rev-vdW-DF2, 0.50 (55%) in r²SCAN+rVV10, 0.35 (39%) in optB88-vdW and 0.16 (18%) in RPBE. On average rev-vdW-DF2 put the 7 from the gas 0.56 eV (77%) too low, the 5 splittings on the surface 0.29 eV (31%) too low and the 3 recombinations 0.28 eV (22%) too high. In rev-vdW-DF2, 29 differences between them of over 0.2 eV (0.87 on average) were 58% off, and 86% had the right sign. So rev-vdW-DF2 missed our pass mark (0.2 eV and 25%, with differences under 50% off and 85% right in sign). RPBE met it. Trends between faces are barely tested. No measured case had a halogen, a precursor or a large ligand, or was on Mo or a silicide.", "A random 162 steps were searched again on PET-MAD alone, about three times as hard and from another seed. In rev-vdW-DF2 its top was over 0.1 eV lower (about 14% of a typical barrier) in 24, and that much higher in 11. Only 10 of the lower ones were converged saddles that lead to the products, and those were at most 0.5 eV lower.", "As a test of the program alone, VASP made r²SCAN+rVV10 single points on the same structures for 1099 steps of smaller fragments without spin. Its barriers differed from our DFT code's by a mean 0.004 eV (0.6% of their mean size), and by at most 0.03."], "outcome": "The top is a saddle that was converged on DFT's forces, with a negative curvature along its mode. DFT relaxations from its two sides gave the structures before and after it. Those could stop at 0.05 eV/Å, so either may be a shelf and no true minimum.", "top_above_the_reactants_eV": {"rev-vdW-DF2": 0.04, "r²SCAN+rVV10": 0.05, "optB88-vdW": 0.11, "RPBE": 0.08, "range": "0.07 eV, of values near zero (0.07 eV without RPBE)"}, "top_above_the_free_molecule_eV": {"rev-vdW-DF2": -1.13, "r²SCAN+rVV10": -1.19, "optB88-vdW": -0.99, "RPBE": -0.31, "range": "0.88 eV, 97% of their mean size (0.20 eV without RPBE)", "signs": "agree"}, "reaction_energy_eV": {"rev-vdW-DF2": -0.59, "r²SCAN+rVV10": -0.67, "optB88-vdW": -0.54, "RPBE": -0.58, "range": "0.13 eV, 22% of their mean size (0.13 eV without RPBE)", "signs": "agree"}, "rates": {"about": "By transition-state theory, at kT/h over the highest in free energy of the top and the two sides, with no tunnelling, diffusion or count of equivalent paths. Where two fragments meet, a constant is per site, and is to be multiplied by both coverages. The adsorbate's atoms vibrate harmonically on a rigid slab, with imaginary modes and those under 50 cm⁻¹ raised to that, which understates the entropy of what is loosely bound.", "°C": [200, 300, 400], "forward": {"rev-vdW-DF2_zero_point_change_to_the_top_eV": -0.05, "rev-vdW-DF2_prefactor_over_the_top_at_300_°C_per_s": "2.4e+12", "log10_rate_constant_per_s": {"rev-vdW-DF2": [12.5, 12.5, 12.5], "r²SCAN+rVV10": [12.4, 12.4, 12.5], "optB88-vdW": [11.8, 11.9, 12.0], "RPBE": [12.1, 12.2, 12.2], "range": [0.7, 0.6, 0.5], "range_without_RPBE": [0.7, 0.6, 0.5]}}, "backward": {"rev-vdW-DF2_zero_point_change_to_the_top_eV": 0.0, "rev-vdW-DF2_prefactor_over_the_top_at_300_°C_per_s": "9.7e+12", "log10_rate_constant_per_s": {"rev-vdW-DF2": [6.1, 7.3, 8.2], "r²SCAN+rVV10": [5.2, 6.6, 7.6], "optB88-vdW": [6.0, 7.2, 8.1], "RPBE": [5.9, 7.2, 8.1], "range": [0.9, 0.7, 0.6], "range_without_RPBE": [0.9, 0.7, 0.6]}}, "from_the_gas": {"about": "Of an ideal gas that is trapped at every collision, and then either leaves or takes this step, on 15 sites a nm².", "collisions_per_site_and_s_at_10_Pa": [12000.0, 11000.0, 10000.0], "log10_chance_per_collision": {"rev-vdW-DF2": [0.0, 0.0, 0.0], "r²SCAN+rVV10": [0.0, 0.0, 0.0], "optB88-vdW": [0.0, 0.0, 0.0], "RPBE": [-0.7, -1.1, -1.5], "range": [0.7, 1.1, 1.5], "range_without_RPBE": [0.0, 0.0, 0.0]}}}, "in_rev-vdW-DF2": {"apart": {"SiH3CH3*": "Si to 2 Ti; H to 1 Ti (×2)", "SiH2CH3*": "Si to 3 Si and 2 Ti; H to 1 Ti (×2)", "H*": "H to 2 Ti"}, "along_the_path": {"before": {"eV_against_the_top_on_the_structures_mesh": -0.03, "parting_Si5–H7_Å": 1.74, "bonded": "Si to 1 Si and 2 Ti; H to 1 Ti (×3)"}, "top": {"eV_against_the_top_on_the_structures_mesh": 0.0, "parting_Si5–H7_Å": 2.03, "bonded": "Si to 1 Si and 2 Ti; H to 1 Ti (×3)"}, "after": {"eV_against_the_top_on_the_structures_mesh": -0.14, "parting_Si5–H7_Å": 2.99, "bonded": "Si to 1 Si and 2 Ti; H to 1 Ti (×2); H to 1 Si and 1 Ti"}}, "at_the_top": {"bonds_to_the_slab_Å": {"Si5–Si(s)": [2.41], "Si5–Ti(s)": [2.49, 2.62], "H6–Ti(s)": [1.91], "H7–Ti(s)": [1.81], "H8–Ti(s)": [1.93]}, "own_bonds_Å": {"C1–H2": 1.1, "C1–H3": 1.1, "C1–H4": 1.1, "C1–Si5": 1.87, "Si5–H6": 1.64, "Si5–H8": 1.6}, "bader_charge_e": -0.67, "bader_charges_e": {"C1": -0.71, "H2": 0.02, "H3": 0.03, "H4": 0.03, "Si5": 1.66, "H6": -0.62, "H7": -0.44, "H8": -0.64}, "work_function_eV": {"clean": 4.38, "with_it": 4.11}, "d_band_centre_of_the_bonded_atoms_when_clean_eV": 1.09, "largest_move_of_a_slab_atom_Å": 0.28, "wavenumbers_cm-1": "363i 94 112 122 197 259 268 574 640 702 737 747 792 1161 1229 1248 1388 1397 1404 1433 1537 2948 3023 3038", "structure_Å": "C1 0.00 0.00 3.39; H2 -0.84 -0.23 4.06; H3 0.79 -0.75 3.54; H4 0.40 0.99 3.66; Si5 -0.57 0.00 1.61; H6 -2.08 0.64 1.63; H7 -0.31 1.94 1.10; H8 -0.96 -1.54 1.37; Ti(s) -0.64 -1.50 -0.53; Ti(s) -1.67 1.53 -0.02; Si(s) 1.21 0.18 -0.01"}}, "run_times": ["a search for a fragment's poses with the learned potential PET-MAD (80 atoms): 286 s on 16 vCPUs (Intel Xeon).", "a search for a step's saddles with the learned potential PET-MAD (80 atoms): 456 s on 16 vCPUs (AMD EPYC).", "rev-vdW-DF2 search for a saddle and its ends in our DFT code, with the learned potential PET-MAD choosing the steps, 2 runs (80 atoms): 551 to 654 s each on 16 vCPUs (Intel Xeon).", "rev-vdW-DF2 relaxation of a slab in our DFT code (72 atoms): 31 s on 16 vCPUs (AMD EPYC).", "rev-vdW-DF2 single point on a slab in our DFT code, with a search for lower electronic states, 3 runs (72 to 80 atoms): 14 to 344 s each on 16 vCPUs (AMD EPYC, Intel Xeon).", "r²SCAN+rVV10 single point on a slab in our DFT code, with a search for lower electronic states, 2 runs (72 to 80 atoms): 104 to 126 s each on 16 vCPUs (AMD EPYC).", "optB88-vdW single point on a slab in our DFT code, with a search for lower electronic states, 2 runs (72 to 80 atoms): 31 to 84 s each on 16 vCPUs (AMD EPYC, Intel Xeon).", "RPBE single point on a slab in our DFT code, with a search for lower electronic states, 2 runs (72 to 80 atoms): 40 to 56 s each on 16 vCPUs (Intel Xeon).", "searches for saddles and their ends with a learned potential, and not DFT (80 atoms): 8 s on one shared H100.", "rev-vdW-DF2 force constants of an adsorbate by finite differences in our DFT code, 2 runs (80 atoms): 225 to 364 s each on 16 vCPUs (AMD EPYC, Intel Xeon)."]}